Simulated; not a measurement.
{"formula": "Sc2Bi", "space_group": "I4/mmm", "property": "optical response and colour of a metal", "method": {"name": "r²SCAN", "program": "dft", "known_error": "In our tests on 21 metals, its reflectance near 633 nm missed the measured one by 4 percentage points in the median, but by 19 to 28 in copper, TiN and AuAl₂, and in an earlier test by 38 in VN."}, "notes": ["The spectrum is that of independent particles, without local fields or spin–orbit coupling. The free electrons' damping isn't calculated, but taken as 0.1 eV. The transitions between bands are smeared by 0.1 eV, and their lifetimes, which would smooth peaks and dips, are left out.", "A reflectance is a flat surface's at normal incidence, and the colour is that of its mirror reflection in daylight. They and ε are means over polarisations. The film is free-standing and has that mean ε, and the sunlight is AM1.5G. The sphere is far smaller than the wavelength, and a value for a range is a mean over photon energy. The dip is the lowest clear local minimum from 390 to 750 nm, and its place is only rough.", "These are the figures of the magnetic order that is given, and can change much with that order. The plasma energy and colour can be far off if the moments are false.", "The lowest plasmon is taken as the first energy at which ε₁ rises through zero with an ε₂ under 2, or under 5 if that zero is sharp. The strongest peak of energy loss can lie far higher. Over 8 eV ε₁ often grazes zero, so the plasmon can be many eV wide, and another zero could have counted. Its energy hasn't been tested against measurement.", "The remaining notes are on the crystal's structure and ground state.", "r²SCAN can give a metal moments that are too large, or that the real one lacks, and can choose the wrong order."], "caution": "The crystal's structure or ground state is in some doubt; see the notes after the results.", "values": {"unscreened_plasma_energy_of_free_electrons_eV": 2.6, "least_unscreened_plasma_energy_over_polarisations_eV": 2.3, "polarisation_of_plasmon_and_onset": "across c", "lowest_plasmon_eV": 14.09, "interband_onset_eV": null, "reflectance_percent": {"450 nm": 41, "550 nm": 36, "633 nm": 34, "650 nm": 34}, "permittivity_at_633_nm": {"ε1": 7.3, "ε2": 9.0}, "dip_in_reflectance": {"wavelength_nm": 640, "reflectance_percent": 34}, "interband_ε2": {"0.5 eV": 29, "0.75 eV": 18, "1 eV": 14, "1.25 eV": 13, "1.5 eV": 12, "2 eV": 8.9, "3 eV": 16, "5 eV": 9.7}, "colour_CIELAB": {"L*": 67, "a*": 1, "b*": -6, "C*": 6}, "sunlight_absorbed_by_an_opaque_piece_percent": 58, "daylight_through_a_10_nm_film_percent": 39, "width_of_hyperbolic_range_eV": 0.0, "absorption_of_a_small_sphere_in_water_um2_per_um3": {"400 to 700 nm": 11, "700 to 1350 nm": 7.9}, "mean_interband_ε2_from_800_to_2500_nm": 16}, "structure": {"cell": {"a": 4.334, "c": 15.874}, "sites": [["Sc", "4c", 0, 0.5, 0], ["Sc", "4e", 0, 0, 0.1703], ["Bi", "4e", 0, 0, 0.3593]], "relaxed_in": "r²SCAN", "starting_structure": "a calculated one from the Open Quantum Materials Database"}, "ground_state": {"method": "r²SCAN", "program": "dft", "energy_above_hull_meV_per_atom": 29, "magnetic_order": "ferromagnetic"}, "notes_on_the_results": {"notes": ["The free electrons' plasma energy is 2.60 eV (2.7 across c and 2.3 along c). The plasmon is given for light polarised across c, where the crystal conducts best. That polarisation's ε₁ first rises through zero at 1.08 eV, but with an ε₂ of 12 that is too damped to count as a plasmon. The lowest zero that is sharp, or has little loss, is the plasmon at 14.09 eV.", "Up to 8 eV, the mean ε₂ of the transitions between bands has a local peak of 16 at 3.0 eV. For light polarised across c, the ε₂ of the transitions between bands is already over 1 at 0.3 eV, the lowest energy that is looked at, so no onset is given. A clear window, in which it stays under 1 just above the plasmon, is looked for only where the plasmon lies under 5 eV.", "At 633 nm, depending on the polarisation, it reflects 35% across c and 32% along c, a contrast of 3 points.", "The absorption of a small sphere of it in water has no strong, clear peak between 0.5 and 5 eV, but rises to 52 μm² per μm³ by 5 eV. The sphere's plasmon needs ε₁ near −3.5 and a small ε₂.", "From 4.38 eV to 5.22 eV, ε₁ is negative for one polarisation and positive for another, and that is the widest of several such stretches. But to count as hyperbolic it has to be larger in size than ε₂ in both, and no such range is 0.05 eV wide. Within that stretch it comes nearest at 4.68 eV, where ε is −2.5 + 11i across c and 2.2 + 9.5i along c.", "The remaining notes are on the crystal's structure and ground state.", "The crystal lies 29 meV per atom above another structure of this formula, one built by analogy with a form of Sc₂Sb, in space group P4/nmm."]}, "run_times": {"this_property": ["r²SCAN single point with independent-particle optics (6 atoms, 576 k-points, 103 bands, k·p interpolation between the k-points, spin-polarised): 2.0 min on 4 vCPUs (Intel Xeon)."]}}